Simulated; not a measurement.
{"formula": "La4AuGaN", "space_group": "Cmcm", "property": "optical response and colour of a metal", "method": {"name": "r²SCAN", "program": "dft", "known_error": "In our tests on 21 metals, its reflectance near 633 nm missed the measured one by 4 percentage points in the median, but by 19 to 28 in copper, TiN and AuAl₂, and in an earlier test by 38 in VN."}, "notes": ["The spectrum is that of independent particles, without local fields or spin–orbit coupling. The free electrons' damping isn't calculated, but taken as 0.1 eV. The transitions between bands are smeared by 0.1 eV, and their lifetimes, which would smooth peaks and dips, are left out.", "A reflectance is a flat surface's at normal incidence, and the colour is that of its mirror reflection in daylight. They and ε are means over polarisations. The film is free-standing and has that mean ε, and the sunlight is AM1.5G. The sphere is far smaller than the wavelength, and a value for a range is a mean over photon energy. The dip is the lowest clear local minimum from 390 to 750 nm, and its place is only rough.", "r²SCAN misplaces the f levels of La, so the transitions from or to them are unreliable.", "The lowest plasmon is taken as the first energy at which ε₁ rises through zero with an ε₂ under 2, or under 5 if that zero is sharp. The strongest peak of energy loss can lie far higher. Over 8 eV ε₁ often grazes zero, so the plasmon can be many eV wide, and another zero could have counted. Its energy hasn't been tested against measurement."], "structure": {"cell": {"a": 7.186, "b": 15.12, "c": 7.178}, "sites": [["La", "4c", 0, 0.0703, 0.25], ["La", "4c", 0, 0.4231, 0.25], ["La", "8d", 0.25, 0.25, 0], ["Au", "4c", 0, 0.8797, 0.25], ["Ga", "4c", 0, 0.6244, 0.25], ["N", "4c", 0, 0.2574, 0.25]], "relaxed_in": "r²SCAN", "starting_structure": "a calculated one from the Alexandria database"}, "values": {"unscreened_plasma_energy_of_free_electrons_eV": 1.94, "least_unscreened_plasma_energy_over_polarisations_eV": 0.95, "polarisation_of_plasmon_and_onset": "along c", "lowest_plasmon_eV": 11.14, "interband_onset_eV": null, "reflectance_percent": {"450 nm": 51, "550 nm": 48, "633 nm": 52, "650 nm": 52}, "permittivity_at_633_nm": {"ε1": -0.5, "ε2": 16}, "dip_in_reflectance": {"wavelength_nm": 520, "reflectance_percent": 47}, "interband_ε2": {"0.5 eV": 32, "0.75 eV": 28, "1 eV": 25, "1.25 eV": 28, "1.5 eV": 23, "2 eV": 16, "3 eV": 7.7, "5 eV": 5.9}, "plasmonic_quality_−ε1/ε2_at_633_nm": 0.03, "colour_CIELAB": {"L*": 76, "a*": 3, "b*": 0, "C*": 3}, "sunlight_absorbed_by_an_opaque_piece_percent": 48, "daylight_through_a_10_nm_film_percent": 31, "width_of_hyperbolic_range_eV": 0.0, "absorption_of_a_small_sphere_in_water_um2_per_um3": {"400 to 700 nm": 22, "700 to 1350 nm": 5.7}, "mean_interband_ε2_from_800_to_2500_nm": 27}, "ground_state": {"method": "r²SCAN", "program": "dft", "energy_above_hull_meV_per_atom": 67, "magnetic_order": "none"}, "notes_on_the_results": {"notes": ["The free electrons' plasma energy is 1.94 eV (2.3 along a, 1.0 along b and 2.3 along c). The plasmon is given for light polarised along c, where the crystal conducts best. That polarisation's ε₁ first rises through zero at 0.58 eV, but with an ε₂ of 30 that is too damped to count as a plasmon. The lowest zero that is sharp, or has little loss, is the plasmon at 11.14 eV.", "For light polarised along c, the ε₂ of the transitions between bands is already over 1 at 0.3 eV, the lowest energy that is looked at, so no onset is given. A clear window, in which it stays under 1 just above the plasmon, is looked for only where the plasmon lies under 5 eV.", "At 633 nm, by axis, ε is −3.6 + 15i along a, 4.3 + 17i along b and −2.2 + 16i along c. Depending on the polarisation, it reflects 54% along a, 48% along b and 53% along c, a contrast of 7 points by the unrounded values.", "The absorption of a small sphere of it in water has no strong, clear peak between 0.5 and 5 eV, but rises to 64 μm² per μm³ by 5 eV. The sphere's plasmon needs ε₁ near −3.5 and a small ε₂.", "From 1.51 eV to 2.40 eV, ε₁ is negative for one polarisation and positive for another, and that is the widest of several such stretches. But to count as hyperbolic it has to be larger in size than ε₂ in both, and no such range is 0.05 eV wide. Within that stretch it comes nearest at 1.96 eV, where ε is −3.6 + 15i along a, 4.3 + 17i along b and −2.2 + 16i along c."]}, "run_times": {"this_property": ["r²SCAN single point with independent-particle optics (14 atoms, 144 k-points, 36-point k-mesh for the optics, 284 bands, k·p interpolation between the k-points): 2.1 min on 4 vCPUs (AMD EPYC)."]}}